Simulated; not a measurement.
{"material": "amorphous Y₀.₉Ge₀.₁O₁.₅₅ on SiGe₃", "family": "amorphous insulators on silicon, germanium and other cubic channels", "design": {"channel": "SiGe3", "host": "Y", "guest": "Ge", "share": 0.1, "nitrogen": 0}, "what": "one periodic stack of amorphous Y₀.₉Ge₀.₁O₁.₅₅ and SiGe₃(001), with two interfaces", "formula": "Y42Ge69O89Si24", "method": "A stack is periodic, with two abrupt interfaces on SiGe₃(001), and has no native oxide, interlayer, hydrogen or fixed charge. The insulator has just enough extra anions to take the electrons of the faces' cut bonds. The channel is an unstrained, ordered cell of eight atoms, and not a random alloy. The insulator was melted and quenched between the faces by the learned potential PET-MAD, with every mass set to 25 u, under restraints that keep the channel whole, its back bonds free of anions, the anions apart and the film unpolarised. Then r²SCAN relaxed it for up to about eight steps at one k-point, with the channel's inner planes held, and lined up the two sides by the potentials at their atoms. The insulator's edges are medians over 6 cells of the glass alone, which PET-MAD quenched and r²SCAN relaxed. They are from PBE0 with 1/ε∞ of exact exchange, in one snapshot of PET-MAD's zero-point and 300 K vibrations. The channel's edges are HSE06's at r²SCAN's lattice, with the valence edge raised as spin–orbit coupling raises r²SCAN's. The code is our DFT code, but for the channel's lattice and spin–orbit shift and the glass's ε∞, which are VASP's.", "check_against_measurements": {"summary": "This method failed its check, against internal photoemission from one group on 12 channels and photoemission from seven groups on silicon. Between channels, a change in the insulator's conduction edge over the channel's valence edge was 0.68 eV off (root mean square), where 0.5 was allowed and predicting no change gives 0.70. A change of insulator was 0.69 eV off for electrons, against 0.64, and 0.87 for holes, against 0.92. Without silica, both were about twice as far off as predicting no change. Against internal photoemission, the conduction edges of insulators other than silica lay 0.5 eV too low on silicon, on average, and 0.5 eV too high on germanium. Barriers for holes were 0.7 eV too high on average, and Al₂O₃'s and HfO₂'s on silicon 0.9 to 2.3 eV too high. Nine of the alloy channels weren't compared, SiGe among them. The channel's gap, which the barrier for electrons subtracts, is unchecked, as are the density, the permittivity and the bonds.", "properties": {}}, "caveats": ["The potential feels no long-range field, and it sets where the ions near the interface end up, and so the interface's dipole. Melting eight pairs again in r²SCAN moved their mean barriers by up to 0.7 eV, and the standard errors leave that out.", "A stack has a gap if r²SCAN gives it over 0.3 eV at its one k-point. The others are averaged in, and the mean is unsound if they are the majority.", "By our own rule, a cell is partly crystallised if its cations' strongest Bragg peak is over half a perfect crystal's. Glassy ones have 0.15 to 0.4 of it, and some lie between.", "The hybrid's gaps of these glasses can miss those of real films by about 2 eV either way. Silica's is 9.9 eV against a measured 8.9 (Afanas'ev and Stesmans, 2000)."], "this_stack": {"electron_barrier_ev": 2.137, "hole_barrier_ev": 2.712, "r2scan_gap_at_one_k_point_ev": 1.185}, "mean_of_all_stacks": {"electron_barrier_ev": 1.948, "hole_barrier_ev": 2.901, "percent_with_a_gap": 100.0}, "partly_crystallised": false, "strongest_bragg_peak_of_the_cations": 0.203, "mean_atom_of_the_channel_faces": {"bonds_to_insulator_anions": 2.062, "bonds_to_insulator_cations": 0.0, "bonds_along_the_face": 0.0, "share_with_under_four_bonds": 0.0}, "largest_force_left_ev_angstrom": 0.471, "quench_ps": 14.1, "structure_from_learned_potential": {"lattice_angstrom": [[11.229, 0.0, 0.0], [0.0, 11.229, 0.0], [0.0, 0.0, 32.52]], "sites_fractional": [["Ge", 0.0335, 0.0326, 0.4413], ["Ge", 0.225, 0.2652, 0.4381], ["Ge", 0.9803, 0.4938, 0.4263], ["Ge", 0.2837, 0.7826, 0.435], ["Ge", 0.5125, 0.9807, 0.4403], ["Ge", 0.7659, 0.2828, 0.4284], ["Ge", 0.5306, 0.5234, 0.4289], ["Ge", 0.7459, 0.7336, 0.4232], ["Ge", 0.3807, 0.1319, 0.3996], ["Ge", 0.3774, 0.6319, 0.3895], ["Ge", 0.8781, 0.1215, 0.3938], ["Ge", 0.8798, 0.6268, 0.3802], ["Si", 0.1243, 0.3811, 0.3862], ["Si", 0.139, 0.8941, 0.3928], ["Si", 0.6312, 0.385, 0.3835], ["Si", 0.6269, 0.8783, 0.387], ["Si", 0.2591, 0.0102, 0.349], ["Si", 0.2522, 0.504, 0.3466], ["Si", 0.7528, 0.0018, 0.3474], ["Si", 0.7517, 0.5025, 0.3418], ["Ge", 0.9996, 0.249, 0.3467], ["Ge", 0.0141, 0.7639, 0.3467], ["Ge", 0.4995, 0.2503, 0.3484], ["Ge", 0.5023, 0.7539, 0.345], ["Ge", 0.1264, 0.1236, 0.3021], ["Ge", 0.3736, 0.3764, 0.3021], ["Ge", 0.1264, 0.6236, 0.3021], ["Ge", 0.3736, 0.8764, 0.3021], ["Ge", 0.6264, 0.1236, 0.3021], ["Ge", 0.8736, 0.3764, 0.3021], ["Ge", 0.6264, 0.6236, 0.3021], ["Ge", 0.8736, 0.8764, 0.3021], ["Ge", 0.0014, 0.9986, 0.258], ["Ge", 0.2486, 0.2514, 0.258], ["Ge", 0.0014, 0.4986, 0.258], ["Ge", 0.2486, 0.7514, 0.258], ["Ge", 0.5014, 0.9986, 0.258], ["Ge", 0.7486, 0.2514, 0.258], ["Ge", 0.5014, 0.4986, 0.258], ["Ge", 0.7486, 0.7514, 0.258], ["Ge", 0.3736, 0.1236, 0.2149], ["Ge", 0.3736, 0.6236, 0.2149], ["Ge", 0.8736, 0.1236, 0.2149], ["Ge", 0.8736, 0.6236, 0.2149], ["Si", 0.1264, 0.3764, 0.2148], ["Si", 0.1264, 0.8764, 0.2148], ["Si", 0.6264, 0.3764, 0.2148], ["Si", 0.6264, 0.8764, 0.2148], ["Si", 0.2486, 0.9986, 0.1727], ["Si", 0.2486, 0.4986, 0.1727], ["Si", 0.7486, 0.9986, 0.1727], ["Si", 0.7486, 0.4986, 0.1727], ["Ge", 0.0014, 0.2514, 0.1726], ["Ge", 0.0014, 0.7514, 0.1726], ["Ge", 0.5014, 0.2514, 0.1726], ["Ge", 0.5014, 0.7514, 0.1726], ["Ge", 0.1264, 0.1236, 0.1295], ["Ge", 0.3736, 0.3764, 0.1295], ["Ge", 0.1264, 0.6236, 0.1295], ["Ge", 0.3736, 0.8764, 0.1295], ["Ge", 0.6264, 0.1236, 0.1295], ["Ge", 0.8736, 0.3764, 0.1295], ["Ge", 0.6264, 0.6236, 0.1295], ["Ge", 0.8736, 0.8764, 0.1295], ["Ge", 0.9999, 0.0008, 0.0829], ["Ge", 0.2439, 0.2524, 0.0842], ["Ge", 0.0017, 0.4973, 0.0882], ["Ge", 0.2524, 0.7458, 0.0865], ["Ge", 0.5013, 0.9994, 0.0845], ["Ge", 0.7487, 0.251, 0.084], ["Ge", 0.5023, 0.4958, 0.0829], ["Ge", 0.7434, 0.755, 0.0847], ["Ge", 0.3691, 0.1191, 0.0409], ["Ge", 0.3684, 0.6173, 0.0404], ["Ge", 0.8759, 0.1327, 0.038], ["Ge", 0.8651, 0.6137, 0.0474], ["Si", 0.1339, 0.3962, 0.0436], ["Si", 0.127, 0.8647, 0.0445], ["Si", 0.6264, 0.3725, 0.0386], ["Si", 0.6294, 0.8854, 0.0389], ["Si", 0.2598, 0.9673, 0.0022], ["Si", 0.2341, 0.5479, 0.9874], ["Si", 0.7362, 0.03, 0.9948], ["Si", 0.7638, 0.4874, 0.9998], ["Ge", 0.9811, 0.299, 0.0007], ["Ge", 0.0097, 0.7181, 0.0066], ["Ge", 0.5169, 0.2247, 0.9955], ["Ge", 0.4789, 0.7698, 0.9996], ["Y", 0.5901, 0.5581, 0.9049], ["Y", 0.5158, 0.3367, 0.5994], ["O", 0.714, 0.7279, 0.8908], ["O", 0.6577, 0.6143, 0.4454], ["O", 0.5141, 0.8772, 0.7711], ["O", 0.6044, 0.9982, 0.4838], ["Ge", 0.9133, 0.0591, 0.6696], ["Y", 0.0091, 0.5839, 0.6794], ["O", 0.7537, 0.4708, 0.8887], ["O", 0.7026, 0.579, 0.9679], ["O", 0.3035, 0.0729, 0.7491], ["O", 0.2867, 0.8329, 0.6903], ["O", 0.6904, 0.6389, 0.5366], ["O", 0.8872, 0.4883, 0.6354], ["Y", 0.1198, 0.7454, 0.8396], ["O", 0.1812, 0.8665, 0.8933], ["Y", 0.5496, 0.6447, 0.5815], ["Y", 0.3442, 0.7897, 0.9112], ["O", 0.86, 0.3953, 0.9771], ["O", 0.2432, 0.4191, 0.9635], ["O", 0.0253, 0.0965, 0.888], ["Y", 0.1147, 0.1414, 0.7486], ["Y", 0.2263, 0.4714, 0.603], ["O", 0.0583, 0.0411, 0.6907], ["O", 0.9471, 0.7714, 0.9598], ["O", 0.7235, 0.6828, 0.6189], ["O", 0.6914, 0.6897, 0.7821], ["O", 0.4041, 0.4509, 0.8853], ["O", 0.1579, 0.2597, 0.6897], ["O", 0.671, 0.3547, 0.5566], ["O", 0.5287, 0.518, 0.636], ["O", 0.7972, 0.9653, 0.9559], ["O", 0.2757, 0.652, 0.868], ["O", 0.6309, 0.1201, 0.9805], ["Y", 0.0319, 0.9289, 0.9241], ["O", 0.839, 0.2225, 0.8537], ["Y", 0.6964, 0.0246, 0.762], ["O", 0.9176, 0.7957, 0.5461], ["O", 0.8997, 0.9662, 0.7753], ["O", 0.5561, 0.6142, 0.843], ["Y", 0.8544, 0.3225, 0.5981], ["O", 0.8364, 0.6444, 0.7026], ["Y", 0.7227, 0.4689, 0.507], ["O", 0.3319, 0.0516, 0.6397], ["Y", 0.2296, 0.7226, 0.7413], ["O", 0.7147, 0.2506, 0.7746], ["O", 0.6862, 0.326, 0.6428], ["O", 0.6251, 0.447, 0.7217], ["Y", 0.8939, 0.6368, 0.5851], ["O", 0.5605, 0.9512, 0.6528], ["O", 0.8883, 0.2043, 0.5412], ["O", 0.0826, 0.3276, 0.5886], ["O", 0.802, 0.1073, 0.7039], ["O", 0.8409, 0.4455, 0.808], ["Y", 0.1772, 0.1752, 0.628], ["O", 0.0574, 0.7514, 0.7139], ["O", 0.8727, 0.3914, 0.4503], ["Y", 0.058, 0.4502, 0.7933], ["Y", 0.4446, 0.5392, 0.6951], ["Y", 0.648, 0.4866, 0.7865], ["O", 0.8228, 0.7896, 0.466], ["O", 0.5421, 0.1323, 0.7276], ["Y", 0.8891, 0.7723, 0.7512], ["O", 0.5299, 0.7399, 0.9479], ["O", 0.5343, 0.1556, 0.5721], ["Y", 0.8919, 0.0095, 0.8384], ["Y", 0.915, 0.3595, 0.8998], ["O", 0.2128, 0.3198, 0.7677], ["Y", 0.8589, 0.6261, 0.8576], ["Y", 0.4496, 0.2668, 0.873], ["Y", 0.9472, 0.0205, 0.562], ["O", 0.2612, 0.2119, 0.8913], ["O", 0.2033, 0.5805, 0.7943], ["Ge", 0.1308, 0.1826, 0.8606], ["O", 0.1132, 0.1634, 0.4575], ["Y", 0.603, 0.8146, 0.8381], ["O", 0.4901, 0.384, 0.8087], ["Y", 0.3035, 0.5369, 0.5044], ["Y", 0.7154, 0.5333, 0.6653], ["Y", 0.2405, 0.224, 0.9568], ["Y", 0.4097, 0.2399, 0.7661], ["Y", 0.3839, 0.5523, 0.8199], ["O", 0.4018, 0.8723, 0.4555], ["O", 0.4872, 0.4846, 0.4785], ["O", 0.5773, 0.6991, 0.6939], ["O", 0.2257, 0.3618, 0.4814], ["Y", 0.6719, 0.2555, 0.7038], ["O", 0.4515, 0.6387, 0.7584], ["O", 0.376, 0.3706, 0.7157], ["O", 0.1807, 0.0331, 0.9669], ["O", 0.0123, 0.961, 0.4887], ["Y", 0.7098, 0.8349, 0.6608], ["O", 0.3234, 0.3121, 0.6132], ["Ge", 0.5834, 0.7505, 0.7456], ["O", 0.9212, 0.1519, 0.6266], ["O", 0.428, 0.1443, 0.8253], ["Y", 0.2108, 0.4982, 0.9003], ["O", 0.0711, 0.4623, 0.7278], ["O", 0.1588, 0.0936, 0.8181], ["O", 0.6838, 0.2749, 0.4737], ["O", 0.1517, 0.5231, 0.5439], ["O", 0.2782, 0.6334, 0.9497], ["O", 0.2217, 0.7167, 0.4793], ["O", 0.4462, 0.2459, 0.947], ["O", 0.2394, 0.5252, 0.6792], ["Y", 0.3367, 0.9769, 0.8109], ["O", 0.8912, 0.9112, 0.6524], ["Y", 0.0103, 0.7583, 0.4915], ["Y", 0.7463, 0.7739, 0.9521], ["O", 0.013, 0.54, 0.8846], ["Y", 0.4065, 0.9893, 0.6961], ["O", 0.0562, 0.6871, 0.6245], ["O", 0.7105, 0.8586, 0.7285], ["O", 0.0856, 0.3346, 0.858], ["O", 0.965, 0.6635, 0.8029], ["O", 0.0939, 0.5879, 0.9929], ["Y", 0.0431, 0.3741, 0.524], ["Ge", 0.8389, 0.2849, 0.8043], ["Ge", 0.2128, 0.3886, 0.7141], ["O", 0.5333, 0.8281, 0.5644], ["O", 0.1053, 0.9974, 0.6009], ["O", 0.4367, 0.8751, 0.8605], ["O", 0.0409, 0.2717, 0.9507], ["O", 0.3611, 0.8792, 0.9808], ["O", 0.8873, 0.4721, 0.546], ["O", 0.9735, 0.2534, 0.7803], ["O", 0.0183, 0.5651, 0.4718], ["Y", 0.4735, 0.9922, 0.5964], ["O", 0.7052, 0.9762, 0.8278], ["O", 0.755, 0.9923, 0.5563], ["Y", 0.701, 0.839, 0.5234], ["Y", 0.1111, 0.8646, 0.6526], ["Y", 0.6841, 0.1585, 0.5289], ["O", 0.3942, 0.5256, 0.564], ["O", 0.2094, 0.8395, 0.7923], ["O", 0.9473, 0.8415, 0.8688]]}, "structure_after_r2scan": {"lattice_angstrom": [[11.229, 0.0, 0.0], [0.0, 11.229, 0.0], [0.0, 0.0, 32.52]], "sites_fractional": [["Ge", 0.0262, 0.023, 0.4387], ["Ge", 0.2168, 0.2545, 0.4357], ["Ge", 0.9725, 0.4869, 0.4257], ["Ge", 0.2739, 0.773, 0.4343], ["Ge", 0.5002, 0.9715, 0.438], ["Ge", 0.7594, 0.2758, 0.427], ["Ge", 0.5231, 0.5187, 0.4276], ["Ge", 0.7373, 0.7282, 0.4219], ["Ge", 0.3772, 0.128, 0.3991], ["Ge", 0.3709, 0.6267, 0.3887], ["Ge", 0.872, 0.1161, 0.3932], ["Ge", 0.8746, 0.6227, 0.3801], ["Si", 0.1188, 0.3765, 0.386], ["Si", 0.1353, 0.8879, 0.3918], ["Si", 0.6279, 0.3821, 0.3831], ["Si", 0.621, 0.8742, 0.3863], ["Si", 0.2565, 0.007, 0.3484], ["Si", 0.2473, 0.4991, 0.3459], ["Si", 0.7485, 0.9979, 0.3465], ["Si", 0.7484, 0.4995, 0.3411], ["Ge", 0.9953, 0.2453, 0.3461], ["Ge", 0.0102, 0.7598, 0.3462], ["Ge", 0.4971, 0.2478, 0.3476], ["Ge", 0.4981, 0.7496, 0.3444], ["Ge", 0.1264, 0.1236, 0.3021], ["Ge", 0.3736, 0.3764, 0.3021], ["Ge", 0.1264, 0.6236, 0.3021], ["Ge", 0.3736, 0.8764, 0.3021], ["Ge", 0.6264, 0.1236, 0.3021], ["Ge", 0.8736, 0.3764, 0.3021], ["Ge", 0.6264, 0.6236, 0.3021], ["Ge", 0.8736, 0.8764, 0.3021], ["Ge", 0.0014, 0.9986, 0.258], ["Ge", 0.2486, 0.2514, 0.258], ["Ge", 0.0014, 0.4986, 0.258], ["Ge", 0.2486, 0.7514, 0.258], ["Ge", 0.5014, 0.9986, 0.258], ["Ge", 0.7486, 0.2514, 0.258], ["Ge", 0.5014, 0.4986, 0.258], ["Ge", 0.7486, 0.7514, 0.258], ["Ge", 0.3736, 0.1236, 0.2149], ["Ge", 0.3736, 0.6236, 0.2149], ["Ge", 0.8736, 0.1236, 0.2149], ["Ge", 0.8736, 0.6236, 0.2149], ["Si", 0.1264, 0.3764, 0.2148], ["Si", 0.1264, 0.8764, 0.2148], ["Si", 0.6264, 0.3764, 0.2148], ["Si", 0.6264, 0.8764, 0.2148], ["Si", 0.2486, 0.9986, 0.1727], ["Si", 0.2486, 0.4986, 0.1727], ["Si", 0.7486, 0.9986, 0.1727], ["Si", 0.7486, 0.4986, 0.1727], ["Ge", 0.0014, 0.2514, 0.1726], ["Ge", 0.0014, 0.7514, 0.1726], ["Ge", 0.5014, 0.2514, 0.1726], ["Ge", 0.5014, 0.7514, 0.1726], ["Ge", 0.1264, 0.1236, 0.1295], ["Ge", 0.3736, 0.3764, 0.1295], ["Ge", 0.1264, 0.6236, 0.1295], ["Ge", 0.3736, 0.8764, 0.1295], ["Ge", 0.6264, 0.1236, 0.1295], ["Ge", 0.8736, 0.3764, 0.1295], ["Ge", 0.6264, 0.6236, 0.1295], ["Ge", 0.8736, 0.8764, 0.1295], ["Ge", 0.0011, 0.9999, 0.0829], ["Ge", 0.2448, 0.2528, 0.0835], ["Ge", 0.0054, 0.4939, 0.0886], ["Ge", 0.2561, 0.7438, 0.0868], ["Ge", 0.5032, 0.9996, 0.0846], ["Ge", 0.7502, 0.2508, 0.0831], ["Ge", 0.5038, 0.4961, 0.0832], ["Ge", 0.7485, 0.7531, 0.084], ["Ge", 0.3726, 0.1196, 0.0402], ["Ge", 0.3788, 0.6236, 0.0397], ["Ge", 0.8822, 0.1357, 0.0366], ["Ge", 0.8778, 0.6143, 0.0465], ["Si", 0.1408, 0.4025, 0.0423], ["Si", 0.1321, 0.8641, 0.0449], ["Si", 0.6284, 0.3757, 0.0374], ["Si", 0.6356, 0.8896, 0.0392], ["Si", 0.2632, 0.967, 0.0022], ["Si", 0.2593, 0.544, 0.9858], ["Si", 0.739, 0.0317, 0.9953], ["Si", 0.7708, 0.4925, 0.9998], ["Ge", 0.9892, 0.3056, 0.9983], ["Ge", 0.0274, 0.7134, 0.0044], ["Ge", 0.5184, 0.2258, 0.9932], ["Ge", 0.4886, 0.7786, 0.9982], ["Y", 0.5895, 0.564, 0.9111], ["Y", 0.4989, 0.3243, 0.5971], ["O", 0.7117, 0.7128, 0.886], ["O", 0.648, 0.611, 0.4448], ["O", 0.5019, 0.8602, 0.7717], ["O", 0.5895, 0.9895, 0.4821], ["Ge", 0.8913, 0.0486, 0.6659], ["Y", 0.9914, 0.5783, 0.6744], ["O", 0.7349, 0.4566, 0.8875], ["O", 0.7163, 0.5882, 0.9677], ["O", 0.2806, 0.0549, 0.746], ["O", 0.3085, 0.7626, 0.6997], ["O", 0.679, 0.6265, 0.5363], ["O", 0.8673, 0.4778, 0.6329], ["Y", 0.094, 0.7385, 0.8457], ["O", 0.1746, 0.8605, 0.8965], ["Y", 0.5328, 0.6315, 0.5797], ["Y", 0.3407, 0.778, 0.9095], ["O", 0.8629, 0.3975, 0.9767], ["O", 0.2487, 0.4107, 0.9651], ["O", 0.0082, 0.0984, 0.8888], ["Y", 0.0954, 0.135, 0.7453], ["Y", 0.2161, 0.4352, 0.5999], ["O", 0.0402, 0.0421, 0.6846], ["O", 0.9546, 0.7765, 0.9616], ["O", 0.7001, 0.672, 0.6177], ["O", 0.6868, 0.6761, 0.7879], ["O", 0.3403, 0.4154, 0.8761], ["O", 0.1388, 0.2598, 0.6872], ["O", 0.653, 0.3418, 0.5539], ["O", 0.502, 0.5168, 0.6366], ["O", 0.7993, 0.9683, 0.9559], ["O", 0.2477, 0.6438, 0.8721], ["O", 0.6357, 0.1234, 0.9801], ["Y", 0.0303, 0.9368, 0.9263], ["O", 0.8322, 0.2157, 0.8477], ["Y", 0.6786, 0.0141, 0.7629], ["O", 0.897, 0.7862, 0.5436], ["O", 0.8813, 0.962, 0.7747], ["O", 0.5159, 0.6221, 0.8553], ["Y", 0.8308, 0.3125, 0.5953], ["O", 0.8203, 0.6395, 0.6995], ["Y", 0.7078, 0.4562, 0.5049], ["O", 0.2956, 0.9957, 0.6423], ["Y", 0.1834, 0.7, 0.747], ["O", 0.6982, 0.2255, 0.7714], ["O", 0.6643, 0.316, 0.6389], ["O", 0.6325, 0.4177, 0.7188], ["Y", 0.8659, 0.6263, 0.5821], ["O", 0.5409, 0.9311, 0.6535], ["O", 0.8702, 0.198, 0.5369], ["O", 0.071, 0.2998, 0.5856], ["O", 0.7817, 0.0878, 0.7015], ["O", 0.8181, 0.4352, 0.8029], ["Y", 0.1587, 0.153, 0.628], ["O", 0.0387, 0.7552, 0.7086], ["O", 0.8663, 0.3825, 0.4496], ["Y", 0.0526, 0.4352, 0.7933], ["Y", 0.403, 0.5753, 0.6902], ["Y", 0.6213, 0.4704, 0.7793], ["O", 0.811, 0.7836, 0.4654], ["O", 0.5169, 0.1177, 0.7242], ["Y", 0.8768, 0.7697, 0.7489], ["O", 0.5468, 0.7551, 0.9474], ["O", 0.5191, 0.1384, 0.5728], ["Y", 0.8785, 0.005, 0.8385], ["Y", 0.901, 0.3491, 0.8959], ["O", 0.1925, 0.3058, 0.7638], ["Y", 0.8273, 0.6006, 0.8456], ["Y", 0.4356, 0.256, 0.8665], ["Y", 0.9289, 0.0174, 0.5564], ["O", 0.2543, 0.1771, 0.8884], ["O", 0.1911, 0.567, 0.7986], ["Ge", 0.1192, 0.172, 0.8598], ["O", 0.106, 0.1528, 0.4551], ["Y", 0.5842, 0.808, 0.8388], ["O", 0.4769, 0.3707, 0.8077], ["Y", 0.2913, 0.5212, 0.5029], ["Y", 0.6926, 0.5199, 0.6649], ["Y", 0.2457, 0.2197, 0.9526], ["Y", 0.3868, 0.2319, 0.7608], ["Y", 0.3668, 0.5395, 0.8236], ["O", 0.3913, 0.8638, 0.4543], ["O", 0.4793, 0.4775, 0.477], ["O", 0.571, 0.6828, 0.6963], ["O", 0.2168, 0.3489, 0.4793], ["Y", 0.6529, 0.2333, 0.6989], ["O", 0.4702, 0.6091, 0.7629], ["O", 0.3548, 0.4011, 0.7186], ["O", 0.1817, 0.0354, 0.9681], ["O", 0.0011, 0.9536, 0.4864], ["Y", 0.695, 0.8182, 0.6619], ["O", 0.3135, 0.274, 0.6127], ["Ge", 0.5778, 0.7328, 0.7489], ["O", 0.8877, 0.1386, 0.6224], ["O", 0.4048, 0.1367, 0.8184], ["Y", 0.1825, 0.4908, 0.9027], ["O", 0.0825, 0.4923, 0.729], ["O", 0.1306, 0.0839, 0.816], ["O", 0.673, 0.2658, 0.4714], ["O", 0.1418, 0.5019, 0.5424], ["O", 0.3335, 0.6092, 0.9484], ["O", 0.2117, 0.706, 0.4784], ["O", 0.4494, 0.2444, 0.9439], ["O", 0.2091, 0.5026, 0.665], ["Y", 0.3095, 0.9686, 0.8108], ["O", 0.8746, 0.8979, 0.6515], ["Y", 0.9978, 0.7516, 0.4906], ["Y", 0.7634, 0.7782, 0.9437], ["O", 0.9886, 0.5281, 0.8771], ["Y", 0.3902, 0.951, 0.6991], ["O", 0.0229, 0.6885, 0.621], ["O", 0.6964, 0.8437, 0.7302], ["O", 0.0769, 0.324, 0.8565], ["O", 0.9568, 0.6646, 0.7996], ["O", 0.1238, 0.6063, 0.9794], ["Y", 0.0263, 0.358, 0.5221], ["Ge", 0.8226, 0.2754, 0.7981], ["Ge", 0.1972, 0.3903, 0.7097], ["O", 0.5156, 0.8163, 0.5638], ["O", 0.0796, 0.9893, 0.597], ["O", 0.4187, 0.8764, 0.8592], ["O", 0.0452, 0.2826, 0.9474], ["O", 0.3607, 0.8762, 0.9798], ["O", 0.8717, 0.4586, 0.5442], ["O", 0.9562, 0.2575, 0.772], ["O", 0.007, 0.5595, 0.4713], ["Y", 0.4534, 0.9754, 0.5977], ["O", 0.6912, 0.9669, 0.8284], ["O", 0.7393, 0.9835, 0.5523], ["Y", 0.6864, 0.8277, 0.5216], ["Y", 0.0829, 0.8579, 0.6468], ["Y", 0.6626, 0.1463, 0.5264], ["O", 0.3871, 0.4944, 0.5619], ["O", 0.1839, 0.8259, 0.7959], ["O", 0.9337, 0.849, 0.8746]]}, "definitions": "The barrier for holes is the channel's valence edge less the insulator's, and that for electrons is the insulator's conduction edge less the channel's. By our own rule, the glass's valence edge passes over one filled level for every 20 anions, which in oxides usually puts it 0.2 to 0.7 eV under the highest, and with nitrogen can put it further. Its conduction edge passes over up to as many empty levels that are spread over fewer than ten atoms.", "run_times": ["r²SCAN and HSE06 on the channel's crystal in our DFT code (8 atoms): 227 s on 16 vCPUs (AMD EPYC).", "melt, quench and vibrations of the glass with PET-MAD, 6 runs (102 atoms): 1,871 to 2,414 s each on 4 vCPUs (AMD EPYC).", "r²SCAN relaxation of the glass in our DFT code, 6 runs (102 atoms): 98 to 624 s each on 16 vCPUs (AMD EPYC, Intel Xeon).", "levels of the glass in our DFT code, once with HSE06 and twice with dielectric-dependent PBE0, 6 runs (102 atoms): 243 to 531 s each on 16 vCPUs (AMD EPYC, Intel Xeon).", "melt and quench of the insulator on the channel with PET-MAD, 10 runs (224 atoms): 868 to 2,345 s each on 16 vCPUs (AMD EPYC).", "r²SCAN relaxation of the stack in our DFT code, 10 runs (224 atoms): 247 to 515 s each on 16 vCPUs (AMD EPYC, Intel Xeon)."]}